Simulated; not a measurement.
{"formula": "BaTa2N4", "space_group": "Cc", "property": "Raman spectrum", "method": {"name": "harmonic modes at Γ, from force constants, Born charges and Raman tensors by perturbation theory in r²SCAN, with Placzek's formula for a powder's areas at 532 nm and 300 K, off resonance", "program": "The DFT code, with our own scripts for the modes, their symmetries and their areas", "known_error": "In our tests on 40 insulators, half of 110 measured Raman lines were met within 1.4%, and nine in ten within 7%; the line of largest area was the one that is measured strongest in 8 of 10 crystals (whose spectra we took from memory), and no efficiency was set against a measured one."}, "notes": ["Strongest means of largest area. Widths aren't calculated, and a narrow line may stand taller.", "Only a few kinds of bond are examined in naming a mode's motion, so it may also stretch others.", "Polar modes are given at their transverse frequencies, with only the Raman area that is scattered within about 15 cm⁻¹ of those. Their longitudinal and oblique waves scatter at other frequencies, and are left out of the lines, the total and the shares.", "Stability away from Γ wasn't calculated.", "The values leave out spin–orbit coupling.", "The remaining notes are on the crystal's structure and ground state.", "The gap in r²SCAN is typically 20 to 30% too narrow, by our tests."], "caution": "Some of these results are doubtful; see the notes after them.", "structure": {"cell": {"a": 8.543, "b": 13.991, "c": 6.14, "beta": 132.33}, "sites": [["Ba", "4a", 0, 0.1111, 0], ["Ta", "4a", 0.0827, 0.4337, 0.7185], ["Ta", "4a", 0.266, 0.2245, 0.7566], ["N", "4a", 0.0222, 0.2399, 0.3421], ["N", "4a", 0.1903, 0.4821, 0.5446], ["N", "4a", 0.2236, 0.3175, 0.9411], ["N", "4a", 0.2824, 0.0967, 0.9079]], "relaxed_in": "r²SCAN", "starting_structure": "a calculated one from the Alexandria database"}, "values": {"lines_allowed_by_symmetry": 39, "strongest_line_cm-1": 679, "strongest_line_percent_of_area": 12, "strongest_line_efficiency_1e-9_per_cm_per_sr": 150, "total_efficiency_1e-9_per_cm_per_sr": 1300, "lines": [{"frequency_cm-1": 47, "symmetry": "A″", "area_percent_of_strongest": null, "kinetic_energy_and_motion": "Ba 72%, Ta 24%"}, {"frequency_cm-1": 74, "symmetry": "A′", "area_percent_of_strongest": 37, "kinetic_energy_and_motion": "Ba 87%"}, {"frequency_cm-1": 75, "symmetry": "A′", "area_percent_of_strongest": 13, "kinetic_energy_and_motion": "Ta 55%, Ba 35%"}, {"frequency_cm-1": 85, "symmetry": "A″", "area_percent_of_strongest": 2, "kinetic_energy_and_motion": "Ba 96%"}, {"frequency_cm-1": 88, "symmetry": "A′", "area_percent_of_strongest": 21, "kinetic_energy_and_motion": "Ta 62%, Ba 30%"}, {"frequency_cm-1": 110, "symmetry": "A′", "area_percent_of_strongest": 15, "kinetic_energy_and_motion": "Ta 58%, Ba 25%, N 18%"}, {"frequency_cm-1": 111, "symmetry": "A″", "area_percent_of_strongest": 6, "kinetic_energy_and_motion": "Ba 51%, Ta 39%"}, {"frequency_cm-1": 127, "symmetry": "A′", "area_percent_of_strongest": 60, "kinetic_energy_and_motion": "Ba 48%, Ta 37%"}, {"frequency_cm-1": 127, "symmetry": "A″", "area_percent_of_strongest": 15, "kinetic_energy_and_motion": "Ta 48%, Ba 36%, N 15%"}, {"frequency_cm-1": 139, "symmetry": "A″", "area_percent_of_strongest": 11, "kinetic_energy_and_motion": "Ta 75%, N 19%"}, {"frequency_cm-1": 143, "symmetry": "A″", "area_percent_of_strongest": 8, "kinetic_energy_and_motion": "Ta 80%, N 15%"}, {"frequency_cm-1": 159, "symmetry": "A′", "area_percent_of_strongest": 31, "kinetic_energy_and_motion": "Ta 52%, N 30%, Ba 18%"}, {"frequency_cm-1": 168, "symmetry": "A′", "area_percent_of_strongest": 16, "kinetic_energy_and_motion": "Ta 83%"}, {"frequency_cm-1": 173, "symmetry": "A″", "area_percent_of_strongest": 31, "kinetic_energy_and_motion": "Ta 74%, N 19%"}, {"frequency_cm-1": 180, "symmetry": "A″", "area_percent_of_strongest": 9, "kinetic_energy_and_motion": "Ta 69%, N 29%"}, {"frequency_cm-1": 209, "symmetry": "A′", "area_percent_of_strongest": 25, "kinetic_energy_and_motion": "N 63%, Ta 34%"}, {"frequency_cm-1": 261, "symmetry": "A′", "area_percent_of_strongest": 12, "kinetic_energy_and_motion": "N 91%"}, {"frequency_cm-1": 297, "symmetry": "A″", "area_percent_of_strongest": 14, "kinetic_energy_and_motion": "N 90%"}, {"frequency_cm-1": 303, "symmetry": "A′", "area_percent_of_strongest": 43, "kinetic_energy_and_motion": "N 95%"}, {"frequency_cm-1": 329, "symmetry": "A″", "area_percent_of_strongest": 8, "kinetic_energy_and_motion": "N 80%, Ta 20%"}, {"frequency_cm-1": 338, "symmetry": "A″", "area_percent_of_strongest": 3, "kinetic_energy_and_motion": "N 69%, Ta 30%"}, {"frequency_cm-1": 349, "symmetry": "A′", "area_percent_of_strongest": 33, "kinetic_energy_and_motion": "N 98%"}, {"frequency_cm-1": 371, "symmetry": "A″", "area_percent_of_strongest": 20, "kinetic_energy_and_motion": "N 94%"}, {"frequency_cm-1": 459, "symmetry": "A″", "area_percent_of_strongest": 14, "kinetic_energy_and_motion": "N 84%, Ta 16%"}, {"frequency_cm-1": 473, "symmetry": "A′", "area_percent_of_strongest": 22, "kinetic_energy_and_motion": "N 85%"}, {"frequency_cm-1": 564, "symmetry": "A″", "area_percent_of_strongest": 3, "kinetic_energy_and_motion": "N 89%; stretches Ta–N"}, {"frequency_cm-1": 570, "symmetry": "A″", "area_percent_of_strongest": 9, "kinetic_energy_and_motion": "N 92%; stretches Ta–N"}, {"frequency_cm-1": 586, "symmetry": "A′", "area_percent_of_strongest": 25, "kinetic_energy_and_motion": "N 87%; stretches Ta–N"}, {"frequency_cm-1": 600, "symmetry": "A″", "area_percent_of_strongest": 43, "kinetic_energy_and_motion": "N 93%; stretches Ta–N"}, {"frequency_cm-1": 604, "symmetry": "A′", "area_percent_of_strongest": 32, "kinetic_energy_and_motion": "N 89%; stretches Ta–N"}, {"frequency_cm-1": 631, "symmetry": "A″", "area_percent_of_strongest": 8, "kinetic_energy_and_motion": "N 93%; stretches Ta–N"}, {"frequency_cm-1": 634, "symmetry": "A′", "area_percent_of_strongest": 14, "kinetic_energy_and_motion": "N 93%; stretches Ta–N"}, {"frequency_cm-1": 660, "symmetry": "A′", "area_percent_of_strongest": 83, "kinetic_energy_and_motion": "N 93%; stretches Ta–N"}, {"frequency_cm-1": 679, "symmetry": "A′", "area_percent_of_strongest": 100, "kinetic_energy_and_motion": "N 97%; stretches Ta–N"}, {"frequency_cm-1": 695, "symmetry": "A″", "area_percent_of_strongest": 15, "kinetic_energy_and_motion": "N 94%; stretches Ta–N"}, {"frequency_cm-1": 723, "symmetry": "A′", "area_percent_of_strongest": 20, "kinetic_energy_and_motion": "N 94%; stretches Ta–N"}, {"frequency_cm-1": 883, "symmetry": "A′", "area_percent_of_strongest": 16, "kinetic_energy_and_motion": "N 97%; stretches Ta–N"}, {"frequency_cm-1": 904, "symmetry": "A″", "area_percent_of_strongest": 2, "kinetic_energy_and_motion": "N 99%; stretches Ta–N"}, {"frequency_cm-1": 970, "symmetry": "A″", "area_percent_of_strongest": "<1", "kinetic_energy_and_motion": "N 99%; stretches Ta–N"}], "optical_modes_by_where_symmetry_allows_them": {"Raman and infrared": "19A′ + 20A″"}, "mean_electronic_permittivity": 5.19}, "ground_state": {"method": "r²SCAN", "program": "dft", "energy_above_hull_meV_per_atom": 34, "magnetic_order": "none"}, "notes_on_the_results": {"notes": ["Its lines under 50 cm⁻¹ aren't counted among the strongest, in the shares or in the efficiencies. They lie close to the laser's own line, and their areas go nearly as the inverse square of an unsure frequency. As calculated, and in percent of the strongest line above 50 cm⁻¹, the area is 15 at 47 cm⁻¹.", "The line at 660 cm⁻¹ is 83% as strong as the strongest, so a small error could make them change places.", "In the vibration at 679 cm⁻¹, with the largest move of an atom taken as 0.1 Å, the first-order changes of length include 0.00 to +0.09 Å for Ta–N (1.91 to 1.98 Å long, and changing most at 1.93) and −0.08 to −0.01 Å for Ba–N (2.68 to 3.12 Å long, and changing most at 2.68).", "For the three strongest lines above 50 cm⁻¹, the sites with at least 15% of the kinetic energy are: N1 (51%) and N4 (31%) in the A′ line at 679 cm⁻¹; N1 (74%) in the A′ line at 660 cm⁻¹; Ba (48%) and Ta2 (26%) in the A′ line at 127 cm⁻¹. An element's sites are numbered in the structure's order.", "With a least direct gap of only 3.02 eV in r²SCAN, the Raman strengths are rough, and in our test a gap of 1.2 eV gave ZnO the wrong strongest line. They grow fast as a gap narrows, so any error in the gap shows in them, and a laser of 2.33 eV that is near the real gap, or above it, gives other strengths, by resonance.", "The remaining notes are on the crystal's structure and ground state.", "The crystal lies 34 meV per atom above another structure of this formula, one from the Materials Project in space group Pa-3."]}, "run_times": {"this_property": ["r²SCAN DFPT Γ-point phonons, permittivity and Born charges with their ground state (14 atoms, 32 k-points, further k-points of its own for the field's response): 33 s on 16 vCPUs (AMD EPYC).", "r²SCAN DFPT Raman tensors and χ⁽²⁾ with their ground state (14 atoms, 3×3×3 k-mesh, further k-points of its own for the field's response): 2.6 min on 16 vCPUs (Intel Xeon).", "Together these used 50 vCPU-minutes."]}}